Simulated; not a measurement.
{"formula": "Sr3Au11", "space_group": "Immm", "property": "relaxed structure and formation energy", "method": {"name": "r²SCAN", "program": "dft", "known_error": "On alloys and other crystals with few anions or none in our tests, it missed measured formation enthalpies by 0.05 eV per atom and volumes by 1.5% on average. Its competing phases and elements may have used any of our builds. Put on one zero, their energies agreed within 0.13 meV per atom in nine of ten, but about one magnetic run in fifty ended in another state."}, "notes": ["A learned potential took the relaxation's first steps, and DFT finished it. No distortion of lower symmetry was looked for, except any that an order of spins or orbitals brings, so the crystal may be unstable against one.", "The values with spin–orbit coupling rest on a further run, with no atom moved. All the others leave it out.", "The hull is built from a list of measured and predicted phases of these elements, in the same method. Most of those were relaxed by a learned potential and then loosely by DFT, which in a few left the potential's cell as it was.", "In our tests the cohesive energies of 22 transition metals missed by 0.4 eV per atom on average, and a compound carries its elements' errors in proportion.", "The states at the Fermi level are averaged over about 0.1 eV.", "A label such as Sr1 counts that element's sites, in the structure's order.", "The formation energy is relative to fcc Sr (ferromagnetic in r²SCAN, unlike the real metal; the moments lower that metal by about 8 meV per Sr atom) and fcc Au.", "Our list of phases has no other structure of this formula, so none was compared."], "values": {"formation_energy_eV_per_atom": -0.559, "energy_above_hull_meV_per_atom": 12, "cohesive_energy_eV_per_atom": 3.63, "band_gap_eV": 0.0, "states_at_fermi_level_per_eV_per_atom": 0.24, "unenhanced_sommerfeld_coefficient_mJ_per_K2_per_mol_of_atoms": 0.56, "density_g_per_cm3": 12.93, "volume_Å3_per_atom": 22.29, "magnetic_order": "none", "formation_energy_with_spin_orbit_eV_per_atom": -0.553, "band_gap_with_spin_orbit_eV": 0.0, "states_at_fermi_level_with_spin_orbit_per_eV_per_atom": 0.25, "dimensions_of_bonding": 3, "is_polar": false, "nearest_neighbours_Å": {"Au–Au": 2.71, "Sr–Au": 3.24}, "neighbours": {"Sr1": "16 Au (4 at 3.26, 8 at 3.53 and 4 at 3.80 Å)", "Sr2": "16 Au at 3.24 to 3.72 Å", "Au1": "8 Au (4 at 2.79 and 4 at 3.01 Å) and 4 Sr at 3.50 Å", "Au2": "8 Au (6 at 2.86 and 2 at 3.01 Å) and 4 Sr (2 at 3.30 and 2 at 3.80 Å)", "Au3": "6 Au at 2.77 to 2.93 Å and 4 Sr (1 at 3.26, 2 at 3.32 and 1 at 3.72 Å) [1 more Au at 3.41 Å]", "Au4": "5 Au at 2.71 to 2.93 Å and 5 Sr (2 at 3.24, 2 at 3.53 and 1 at 3.65 Å)"}, "lowest_mixture_of_other_formulas": [{"formula": "SrAu5", "space_group": "P6/mmm", "share_of_atoms": 0.714, "formation_energy_eV_per_atom": -0.482, "structure_is_from": "the Materials Project"}, {"formula": "SrAu2", "space_group": "Imma", "share_of_atoms": 0.286, "formation_energy_eV_per_atom": -0.793, "structure_is_from": "the Materials Project"}], "energy_above_that_mixture_meV_per_atom": 12}, "structure": {"cell": {"a": 4.572, "b": 9.992, "c": 13.664}, "sites": [["Sr", "2a", 0, 0, 0], ["Sr", "4i", 0, 0, 0.3058], ["Au", "2d", 0.5, 0, 0.5], ["Au", "4h", 0, 0.1965, 0.5], ["Au", "8l", 0, 0.2786, 0.1248], ["Au", "8l", 0, 0.3643, 0.33]], "relaxed_in": "r²SCAN", "before_relaxation": {"source": "a calculated one from the Alexandria database", "space_group": "Immm", "cell": {"a": 4.65, "b": 9.989, "c": 13.873}, "sites": [["Sr", "2a", 0, 0, 0], ["Sr", "4i", 0, 0, 0.306], ["Au", "2d", 0.5, 0, 0.5], ["Au", "4h", 0, 0.1954, 0.5], ["Au", "8l", 0, 0.2772, 0.1242], ["Au", "8l", 0, 0.3625, 0.3285]]}}, "notes_on_the_results": {"notes": ["The relaxed crystal is itself among the listed phases, one from Alexandria.", "No lower state came from starting with parallel spins."]}, "run_times": {"relaxation_and_ground_state": ["The learned potential PET-MAD, first guess at the structure, which DFT may not use (14 atoms): 15 s on 4 vCPUs (AMD EPYC).", "r²SCAN single point, 5 runs (14 atoms): from 12 s (45 k-points, spin-polarised) to 37 s (135 k-points, spin-polarised, light settings) on 4 vCPUs, summing to 1.9 min.", "r²SCAN relaxation (14 atoms, 135 k-points, 5 steps): 60 s on 4 vCPUs (Intel Xeon 6975P-C).", "r²SCAN single point with band energies (14 atoms, 135 k-points, bands at 148 k-points): 48 s on 4 vCPUs (Intel Xeon 6975P-C).", "r²SCAN single point with density of states (14 atoms, 81 k-points, 648-point k-mesh for the density of states): 31 s on 4 vCPUs (Intel Xeon 6975P-C).", "r²SCAN+SOC single point with density of states (14 atoms, 81 k-points, 648-point k-mesh for the density of states): 62 s on 16 vCPUs (AMD EPYC).", "Together these used 34 vCPU-minutes."]}}